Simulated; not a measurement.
{"series": "Defects on a site of Mo in bcc Mo", "what_changes": "the guest", "about": "These values are gathered from the members' own records, and the series may have further members that aren't given here. A pair of members is compared in the methods that have both. The methods disagree on it if two put it in opposite orders, each by more than any stated margin, and it's otherwise too close to tell if one is within that margin. Signs are counted likewise. A percentage is null where the mean size is within the margin. Agreement between methods doesn't show that they're right.", "quantities": [{"quantity": "the relaxation volume, in Å³", "methods_and_checks": ["Plane-wave PAW DFT, from supercells' stresses, with each method on its own lattice. On about 4×4×4 k-points the main method (PBEsol, or RPBE in Fe, Co and Ni) missed 63 measured volumes of solutes and vacancies in elemental metals by just over 25% of their mean size on average, with every clear sign right, which narrowly fails a mark that was set beforehand. It was worst in iron and for both vacancies that were checked, whose contractions came out about twice the measured ones. No compound was checked. The series' departures from straight lines depend on the k-mesh, and are unsure."], "members": [{"member": "Ag on a site of Mo", "PBEsol": 1.1, "r²SCAN": 1.2, "RPBE": 1.8}, {"member": "Al on a site of Mo", "PBEsol": -1.3, "r²SCAN": -1.4, "RPBE": -1.2}, {"member": "Au on a site of Mo", "PBEsol": 1.5, "r²SCAN": 1.5, "RPBE": 2.0}, {"member": "Be on a site of Mo", "PBEsol": -4.9, "r²SCAN": -5.0, "RPBE": -5.1}, {"member": "Cd on a site of Mo", "PBEsol": 2.8, "r²SCAN": 3.0, "RPBE": 3.6}, {"member": "Cr on a site of Mo", "PBEsol": -3.7, "r²SCAN": -3.5, "RPBE": -3.7}, {"member": "Cu on a site of Mo", "PBEsol": -3.0, "r²SCAN": -3.2, "RPBE": -2.7}, {"member": "Fe on a site of Mo", "PBEsol": -3.5, "r²SCAN": -2.9, "RPBE": -3.1}, {"member": "Ga on a site of Mo", "PBEsol": -1.3, "r²SCAN": -1.4, "RPBE": -1.0}, {"member": "Ge on a site of Mo", "PBEsol": -1.5, "r²SCAN": -1.7, "RPBE": -1.3}, {"member": "Hf on a site of Mo", "PBEsol": 3.9, "r²SCAN": 4.1, "RPBE": 4.5}, {"member": "In on a site of Mo", "PBEsol": 3.7, "r²SCAN": 3.8, "RPBE": 4.4}, {"member": "Ir on a site of Mo", "PBEsol": -1.3, "r²SCAN": -1.5, "RPBE": -1.3}, {"member": "Li on a site of Mo", "PBEsol": -2.9, "r²SCAN": -2.9, "RPBE": -2.7}, {"member": "Mg on a site of Mo", "PBEsol": 0.7, "r²SCAN": 0.7, "RPBE": 1.1}, {"member": "Mn on a site of Mo", "PBEsol": -3.4, "r²SCAN": -1.8, "RPBE": -2.5}, {"member": "Nb on a site of Mo", "PBEsol": 1.9, "r²SCAN": 2.0, "RPBE": 2.1}, {"member": "Ni on a site of Mo", "PBEsol": -4.1, "r²SCAN": -4.3, "RPBE": -3.8}, {"member": "P on a site of Mo", "PBEsol": -4.5, "r²SCAN": -4.6, "RPBE": -4.5}, {"member": "Pd on a site of Mo", "PBEsol": -0.6, "r²SCAN": -0.7, "RPBE": -0.2}, {"member": "Pt on a site of Mo", "PBEsol": -0.3, "r²SCAN": -0.4, "RPBE": -0.1}, {"member": "Re on a site of Mo", "PBEsol": -0.8, "r²SCAN": -0.9, "RPBE": -0.9}, {"member": "Rh on a site of Mo", "PBEsol": -1.6, "r²SCAN": -1.8, "RPBE": -1.4}, {"member": "Ru on a site of Mo", "PBEsol": -1.8, "r²SCAN": -2.0, "RPBE": -1.8}, {"member": "S on a site of Mo", "PBEsol": -3.6, "r²SCAN": -3.0, "RPBE": -2.5}, {"member": "Sb on a site of Mo", "PBEsol": 3.6, "r²SCAN": 3.7, "RPBE": 4.1}, {"member": "Sc on a site of Mo", "PBEsol": 2.6, "r²SCAN": 2.9, "RPBE": 3.3}, {"member": "Si on a site of Mo", "PBEsol": -3.3, "r²SCAN": -3.6, "RPBE": -3.5}, {"member": "Sn on a site of Mo", "PBEsol": 3.8, "r²SCAN": 3.9, "RPBE": 4.3}, {"member": "Ta on a site of Mo", "PBEsol": 2.0, "r²SCAN": 2.0, "RPBE": 2.2}, {"member": "Ti on a site of Mo", "PBEsol": -0.3, "r²SCAN": -0.2, "RPBE": -0.1}, {"member": "W on a site of Mo", "PBEsol": 0.4, "r²SCAN": 0.3, "RPBE": 0.3}, {"member": "Y on a site of Mo", "PBEsol": 6.9, "r²SCAN": 7.7, "RPBE": 8.1}, {"member": "Zn on a site of Mo", "PBEsol": -1.7, "r²SCAN": -1.8, "RPBE": -1.3}, {"member": "Zr on a site of Mo", "PBEsol": 4.4, "r²SCAN": 4.8, "RPBE": 5.0}, {"member": "a vacancy of Mo", "PBEsol": -5.9, "r²SCAN": -6.0, "RPBE": -5.9}, {"member": "vanadium on a site of Mo", "PBEsol": -2.4, "r²SCAN": -2.4, "RPBE": -2.3}], "agreement": {"margin": 0.7, "all methods": {"on_each_member's_sign": {"agree": 32, "disagree": 0, "too_close_to_tell": 5}, "on_each_pair's_order": {"agree": 558, "disagree": 0, "too_close_to_tell": 108}}, "r²SCAN against PBEsol": {"on_each_member's_sign": {"agree": 32, "disagree": 0, "too_close_to_tell": 5}, "on_each_pair's_order": {"agree": 565, "disagree": 0, "too_close_to_tell": 101}, "mean_difference": 0.0811, "mean_absolute_difference_as_percent_of_the_mean_size": 8.2, "mean_absolute_difference_in_changes_between_members_as_percent_of_their_mean_size": 9.4}, "RPBE against PBEsol": {"on_each_member's_sign": {"agree": 32, "disagree": 0, "too_close_to_tell": 5}, "on_each_pair's_order": {"agree": 569, "disagree": 0, "too_close_to_tell": 97}, "mean_difference": 0.332, "mean_absolute_difference_as_percent_of_the_mean_size": 13.9, "mean_absolute_difference_in_changes_between_members_as_percent_of_their_mean_size": 11.0}}}]}